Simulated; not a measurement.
{"formula": "EuAsO2I", "space_group": "P2_1/m", "property": "refractive index and optical absorption", "method": {"name": "r²SCAN by independent particles, moved to HSE06's gap, without excitons, local fields, phonons or spin–orbit coupling", "program": "dft", "known_error": "In our test on PbTe, whose gap spin–orbit coupling nearly closes, this method falsely made it a solar cell of 28% efficiency."}, "notes": ["Spin–orbit coupling, which is left out, may change the gap and this spectrum.", "The onsets share the error of HSE06's gap. In our tests on three rock-salt chalcogenides of divalent europium, HSE06's gap was 1 to 1.5 eV narrower than the measured one, and we have no test on its other compounds.", "Coordinates of k are in the reciprocal axes of the conventional cell.", "The remaining notes are on the crystal's structure and ground state.", "r²SCAN can make the volume of a compound of divalent Eu 5% too small.", "r²SCAN puts europium's filled 4f states too high, so the real gap may be much wider than r²SCAN's.", "The ground state's two gaps alone don't show whether spin–orbit coupling has inverted the bands.", "With spin–orbit coupling a gap in r²SCAN is usually too narrow, unless the bands are inverted, so it needn't be nearer the real one than the gap without.", "r²SCAN can choose the wrong magnetic order, or give one to a crystal that really has none."], "caution": "Some of these results are doubtful; see the notes after them.", "values": {"refractive_index_at_long_wavelengths": 2.11, "electronic_permittivity": 4.44, "refractive_index_at_589_nm": 2.29, "refractive_index_at_589_nm_by_polarisation": {"at 6° from c": 2.2, "nearly perpendicular to the bc plane": 2.29, "along b": 2.38}, "birefringence_at_long_wavelengths": 0.113, "birefringence_at_589_nm": 0.179, "abbe_number": null, "onset_of_direct_absorption_at_1_per_μm_eV": 2.33, "onset_above_band_gap_eV": 0.02, "onset_of_direct_absorption_at_10_per_μm_eV": 2.49, "direct_absorption_at_589_nm_per_μm": 0, "efficiency_of_an_ideal_solar_cell_0.5_μm_thick_by_direct_absorption_percent": 15.5}, "structure": {"cell": {"a": 7.212, "b": 4.218, "c": 7.509, "beta": 103.45}, "sites": [["Eu", "2e", 0.0783, 0.25, 0.3169], ["As", "2e", 0.5883, 0.25, 0.3838], ["O", "2e", 0.4323, 0.25, 0.5454], ["O", "2e", 0.8254, 0.25, 0.5161], ["I", "2e", 0.2287, 0.25, 0.9341]], "relaxed_in": "r²SCAN", "starting_structure": "a calculated one from the Open Quantum Materials Database"}, "ground_state": {"method": "r²SCAN", "program": "dft", "energy_above_hull_meV_per_atom": 85, "magnetic_order": "ferromagnetic", "kind_of_order_is_decided_in_this_method": false}, "notes_on_the_results": {"notes": ["Spin–orbit coupling takes much of r²SCAN's gap, so this spectrum, which lacks it, may be far from the real one.", "Every transition is moved up by 1.82 eV, which makes the least direct gap 2.33 eV, as in HSE06. The band gap in HSE06 is 2.31 eV, and without phonons nothing is absorbed between the two.", "The transition across r²SCAN's least direct gap, at a point near k = (0.28, 0.36, 0.19), is weak: its Kane energy 2|p|²/m is 0.03 eV, as a mean over polarisations. No transition at that point up to 3.0 eV higher has a mean Kane energy of 1 eV.", "The polarisations' onsets lie close together: their spread, from where one reaches 1 per μm to where all do, is 0.07 eV.", "Up to 9 eV, the mean ε₂, smoothed by 0.1 eV, has peaks of 2.1 at 2.6 eV, 1.8 at 3.5 eV and 6.4 at 7.5 eV.", "The mean index rises by 0.1743 from 656 to 486 nm, for an Abbe number of 7.4, which doesn't count, since the crystal absorbs at or near those wavelengths.", "Sunlight (AM1.5G) offers 8.8 mA/cm² above the band gap of 2.31 eV, of which a film 500 nm thick on a mirror, with no reflection at its front, absorbs 8.4. With only the radiative loss of a perfect absorber with that gap, a film's efficiency would be 15.5%. That is as uncertain as the absorption near the edge.", "The shift exceeds the gap that it corrects, so the strength of the absorption near the edge is uncertain. Where that absorption is strong, the index is uncertain too, even at long wavelengths. In a magnet one shift for all transitions is crude, and those within an ion's own shell, which colour many such crystals, are missing. Local fields, which are strong in a molecule or a molecular ion, would lower the index most along its bonds, and can halve the birefringence. If p, d or f levels of I form a band edge, spin–orbit coupling mixes them, which can brighten a weak or forbidden transition, though not one that parity forbids. r²SCAN misplaces the f levels of Eu, so the transitions from or to them are unreliable.", "The remaining notes are on the crystal's structure and ground state.", "The magnetic order is undecided, since the lowest states are too close to rank with confidence."]}, "run_times": {"this_property": ["HSE06 single point with band energies (10 atoms, 45 k-points, bands at 10 k-points, spin-polarised): 77 s on 16 vCPUs (Intel Xeon).", "r²SCAN single point with independent-particle optics (10 atoms, 200 k-points, 100-point k-mesh for the optics, 135 bands, k·p interpolation between the k-points, spin-polarised): 70 s on 16 vCPUs (Intel Xeon).", "r²SCAN single point with independent-particle optics (10 atoms, 200 k-points, 1 k-point for the optics, 39 empty bands, spin-polarised): 69 s on 16 vCPUs (AMD EPYC).", "Together these used 58 vCPU-minutes."]}}